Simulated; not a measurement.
{"formula": "MgIn2GeN4", "space_group": "I-42m", "property": "phonon spectrum", "method": {"name": "harmonic phonons by finite displacements in r²SCAN", "program": "The DFT code for the forces and phonopy 4.13 for the interpolation, with our own scripts for the force constants and sums", "known_error": "In our tests of r²SCAN on insulators without moments, the highest optical frequency at Γ, without any longitudinal shift, was typically 1.3% from the measured one (91 crystals) and the entropy at 298 K 1.2% (62), with nine in ten within about 6 and 4%, but one soft polar mode was 30% too low."}, "notes": ["The force constants are from frozen waves at 10 distinct wavevectors, on a superlattice that is at least 13 Å across.", "The LO–TO splitting is from Born charges and ε∞ found by perturbation theory with r²SCAN.", "The optical frequencies at Γ are without the shift of the longitudinal modes.", "The sums over the modes are given whether or not the crystal survives to each temperature, and leave out anharmonicity and thermal expansion.", "An instability between the calculated wavevectors could be missed, as could a weak one to a uniform strain.", "The Debye temperature is that of a Debye spectrum with the same mean frequency, and can lie far from the usual one, which rests on the sound waves.", "The dispersion's lines are in the reciprocal axes of the conventional cell, and run from Γ up to the wave that doubles the primitive cell. A point with * is interpolated, which is least sure for the lowest branches, and can make a real mode imaginary. At ζ = 0 the longitudinal modes have their shift for that direction.", "Wavevectors q are in the reciprocal axes of the conventional cell.", "The remaining notes are on the crystal's structure and ground state.", "The gap in r²SCAN is typically 20 to 30% too narrow, by our tests."], "structure": {"cell": {"a": 4.838, "c": 9.295}, "sites": [["Mg", "2a", 0, 0, 0], ["In", "4d", 0, 0.5, 0.25], ["Ge", "2b", 0, 0, 0.5], ["N", "8i", 0.2295, 0.2295, 0.3891]], "relaxed_in": "r²SCAN", "starting_structure": "a calculated one from the Alexandria database"}, "values": {"has_imaginary_modes": false, "highest_frequency_cm-1": 722, "optical_frequencies_at_gamma_cm-1": [143, 178, 178, 180, 180, 262, 315, 327, 327, 475, 475, 476, 515, 524, 524, 566, 617, 637, 646, 646, 695], "highest_longitudinal_frequency_at_gamma_cm-1": 722, "frequencies_at_zone_boundary_cm-1": {"q = (1/2, 1/2, 0)": [89, 92, 104, 123, 147, 159, 170, 191, 264, 313, 321, 353, 461, 473, 485, 509, 511, 544, 574, 628, 644, 652, 661, 706], "q = (1/2, 0, 1/2)": [99, 120, 121, 127, 147, 150, 219, 221, 260, 297, 298, 305, 449, 487, 499, 505, 541, 552, 601, 607, 640, 673, 676, 711], "q = (0, 0, 1)": [103, 103, 120, 147, 147, 161, 169, 169, 232, 265, 351, 351, 468, 468, 522, 544, 544, 547, 551, 622, 637, 637, 708, 714]}, "dispersion_cm-1": {"(ζ, 0, 0)": {"ζ = 0": [0, 0, 0, 143, 178, 180, 180, 182, 262, 315, 327, 329, 475, 476, 481, 515, 524, 566, 607, 617, 637, 646, 695, 709], "ζ = 1/4*": [62, 66, 98, 133, 154, 173, 194, 198, 267, 306, 318, 319, 462, 483, 485, 512, 532, 559, 606, 618, 632, 660, 688, 710], "ζ = 1/2": [108, 110, 111, 119, 153, 158, 217, 224, 258, 296, 301, 304, 448, 488, 502, 502, 545, 549, 593, 623, 633, 671, 677, 712], "ζ = 3/4*": [103, 109, 123, 134, 141, 158, 187, 212, 240, 273, 327, 335, 458, 477, 518, 519, 538, 553, 572, 625, 634, 649, 697, 712], "ζ = 1": [103, 103, 120, 147, 147, 161, 169, 169, 232, 265, 351, 351, 468, 468, 522, 544, 544, 547, 551, 622, 637, 637, 708, 714]}, "(ζ, ζ, 0)": {"ζ = 0": [0, 0, 0, 143, 178, 180, 180, 182, 262, 315, 327, 329, 475, 476, 481, 515, 524, 566, 607, 617, 637, 646, 695, 709], "ζ = 1/8*": [35, 52, 78, 137, 170, 172, 177, 197, 266, 309, 318, 329, 471, 473, 489, 514, 525, 562, 610, 613, 639, 649, 692, 710], "ζ = 1/4": [66, 97, 121, 138, 145, 154, 175, 215, 271, 297, 307, 337, 468, 468, 499, 507, 526, 551, 600, 617, 641, 654, 682, 710], "ζ = 3/8*": [88, 101, 114, 124, 140, 171, 172, 190, 268, 307, 312, 348, 463, 469, 494, 508, 519, 543, 582, 625, 641, 659, 666, 708], "ζ = 1/2": [89, 92, 104, 123, 147, 159, 170, 191, 264, 313, 321, 353, 461, 473, 485, 509, 511, 544, 574, 628, 644, 652, 661, 706]}, "(0, 0, ζ)": {"ζ = 0": [0, 0, 0, 143, 178, 178, 180, 180, 262, 317, 327, 327, 475, 475, 515, 524, 524, 554, 566, 617, 646, 646, 695, 722], "ζ = 1/4*": [37, 37, 50, 140, 174, 174, 179, 179, 260, 311, 331, 331, 474, 474, 517, 527, 527, 554, 564, 618, 645, 645, 696, 722], "ζ = 1/2": [70, 70, 99, 133, 163, 163, 175, 175, 253, 293, 340, 340, 471, 471, 520, 534, 534, 552, 557, 620, 642, 642, 699, 720], "ζ = 3/4*": [94, 94, 124, 140, 152, 152, 171, 171, 241, 273, 348, 348, 469, 469, 521, 541, 541, 550, 551, 622, 639, 639, 704, 717], "ζ = 1": [103, 103, 120, 147, 147, 161, 169, 169, 232, 265, 351, 351, 468, 468, 522, 544, 544, 547, 551, 622, 637, 637, 708, 714]}}, "density_of_states": {"bin_width_cm-1": 40, "percent_of_modes": [0, 2, 9, 11, 7, 4, 4, 8, 5, 0, 0, 7, 9, 8, 4, 6, 9, 6, 0]}, "mean_frequency_cm-1": 385, "mean_frequency_by_element_cm-1": {"Mg": 314, "In": 164, "Ge": 268, "N": 543}, "debye_temperature_of_the_mean_frequency_K": 740, "widest_gap_cm-1": 95, "branch_groups": [{"branches": 12, "range_cm-1": [0, 353], "kinetic_energy_percent": {"In": 48, "Ge": 22, "Mg": 21}}, {"branches": 12, "range_cm-1": [448, 722], "kinetic_energy_percent": {"N": 91}}], "zero_point_energy_meV_per_atom": 71.7, "vibrational_free_energy_meV_per_atom": {"50 K": 72, "100 K": 70, "200 K": 62, "298 K": 46, "600 K": -36, "1000 K": -199}, "vibrational_entropy_J_per_K_mol_atoms": {"50 K": 1.2, "100 K": 4.6, "200 K": 11.8, "298 K": 18.3, "600 K": 32.9, "1000 K": 45.0}, "isochoric_heat_capacity_J_per_K_mol_atoms": {"50 K": 2.8, "100 K": 7.3, "200 K": 14.1, "298 K": 18.3, "600 K": 22.8, "1000 K": 24.1}, "isochoric_specific_heat_at_298_K_J_per_g_K": 0.382, "mean_on_site_force_constant_N_per_m": {"Mg": 156, "In": 254, "Ge": 403, "N": 259}, "rms_displacement_along_one_axis_at_298_K_Å": {"Mg": 0.075, "In": 0.068, "Ge": 0.06, "N": 0.072}, "rms_displacement_along_one_axis_at_0_K_Å": {"Mg": 0.05, "In": 0.034, "Ge": 0.034, "N": 0.052}, "rms_displacement_by_axis_at_298_K_Å": {"Mg": {"c": 0.078, "perpendicular to c": 0.074}, "In": {"c": 0.071, "perpendicular to c": 0.067}, "Ge": {"c": 0.06, "perpendicular to c": 0.06}, "N": {"c": 0.074, "perpendicular to c": 0.07}}}, "ground_state": {"method": "r²SCAN", "program": "dft", "energy_above_hull_meV_per_atom": 40, "magnetic_order": "none"}, "notes_on_the_results": {"notes": ["The zone's boundary is listed only where a wave doubles the cell. The softest mode there has 77% of its kinetic energy on In and 10% on N, and moves the atoms mostly along c. In moves furthest."]}, "run_times": {"this_property": ["r²SCAN single point, 11 runs (8 atoms, 256 k-points): 12 to 23 s each on 4 vCPUs (AMD EPYC), summing to 3.7 min.", "r²SCAN single point, 67 runs: from 7 s (16 atoms, 128 k-points) to 44 s (32 atoms, 64 k-points) on 16 vCPUs, summing to 27 min.", "r²SCAN DFPT permittivity and Born charges with their ground state (8 atoms, 200 k-points, further k-points of its own for the field's response): 33 s on 16 vCPUs (AMD EPYC).", "phonopy, phonon spectrum and thermal properties from given force constants (8 atoms): 2 s on 4 vCPUs (Intel Xeon).", "phonopy, phonon density of states from given force constants (8 atoms): 2 s on 4 vCPUs (Intel Xeon).", "phonopy, phonon dispersion from given force constants (8 atoms): 1 s on 4 vCPUs (Intel Xeon).", "Together these used 7.6 vCPU-hours."]}}